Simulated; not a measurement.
{"formula": "Sr2Rh3AgSn4", "space_group": "P-4m2", "property": "Bader charges", "method": {"name": "r²SCAN, with Bader's analysis of the density", "program": "our DFT code", "known_error": "In our tests on over 100 crystals, our DFT code's and VASP's mean charges of an element differed by 0.01 e in the median, and by about 0.3 e at most, in perchlorates, where our DFT code's match a calculation with all the electrons."}, "notes": ["Sites are numbered by element in the order of the structure's list, and are given only where an element's atoms differ by 0.05 e or more.", "A Bader charge is not an oxidation state: in a salt it's usually smaller, and in an alloy it also counts how the atoms share the space.", "Our own script averages the atoms' charges, and gives any maximum of the density on a bond between two like atoms of a non-metal or metalloid to those atoms.", "Electrons between the atoms, as in an electride, count as an atom's unless the density has a maximum there.", "The values leave out spin–orbit coupling."], "structure": {"cell": {"a": 4.658, "c": 10.579}, "sites": [["Sr", "2g", 0, 0.5, 0.2473], ["Rh", "1a", 0, 0, 0], ["Rh", "2g", 0, 0.5, 0.6229], ["Ag", "1b", 0.5, 0.5, 0], ["Sn", "1c", 0.5, 0.5, 0.5], ["Sn", "1d", 0, 0, 0.5], ["Sn", "2g", 0, 0.5, 0.8696]], "relaxed_in": "r²SCAN", "starting_structure": "a calculated one from the Alexandria database"}, "values": {"mean_charges_e": {"Sr": 1.42, "Rh": -1.01, "Ag": -0.46, "Sn": 0.16}, "charges_of_unlike_sites_e": {"Rh1": -0.84, "Rh2": -1.1, "Sn1": 0.25, "Sn2": 0.25, "Sn3": 0.08}, "mean_basin_volumes_Å3": {"Sr": 19.3, "Rh": 24.7, "Ag": 22.2, "Sn": 23.7}}, "ground_state": {"method": "r²SCAN", "program": "our DFT code", "energy_above_hull_meV_per_atom": 52, "magnetic_order": "none"}, "run_times": {"this_property": ["Our DFT code, r²SCAN single point with Bader charges (10 atoms, 384 k-points): 45 s on 4 vCPUs (AMD EPYC)."]}}